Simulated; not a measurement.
{"formula": "Ba2FeInO6", "space_group": "Fm-3m", "property": "orbital make-up of the electronic states", "method": {"name": "r²SCAN+U (U = 2.5 eV on Fe), with Löwdin's projections of the states", "program": "our DFT code", "known_error": "In our tests on eleven compounds of Cr to Ni, VASP's U, which acts on other orbitals than our DFT code's, gave the d states 1 to 9 points more of the valence edge, in one made the lowest empty state another band's, and moved the d states' centre up by up to 0.4 eV and the anion's p down by up to 0.6 in the five where those were compared, while another choice of orbitals often changes a share by 10 to 60% of itself."}, "notes": ["Our DFT code projects the states on free atoms' orbitals, made orthogonal by Löwdin's method, and our own script averages over energy, so counts and shares are approximate.", "A shell's centre is the mean energy of the middle 80% of its filled states, over all its element's atoms, and its marks are the means around their 10% and 90% points. Its count includes its share of the bonds, so a formally empty shell has one too.", "What a shell has below the lowest energy that is counted, as in the 2s bands of N, O and F, is left out, so its count can be short.", "Energies are from the Fermi level, and states are counted down to −12 eV, or −17 for Ba 5p and In 5s. A shell may have gaps between its marks, so its centre is a mean and needn't be a level. Weight in a distant band can pull a mark far out, and the centre too.", "The U lowers the filled states of the shell that it acts on and raises the empty ones, so these figures depend on its size.", "Densities of states are of both spins, and are converged to about 5%, except beside narrow peaks and in dips. Those at the Fermi level are averaged over about 0.1 eV, so beside a steep edge they take in its tail.", "The rest of the states lies in shells that aren't named, such as most elements' outer s, or in no orbital, as between the atoms. Most metals' empty p shells aren't projected on, so their neighbours' counts and shares take in part of that weight.", "The empty d shell of Ba is projected on for the shares, and not for the counts.", "The d shell of Ba is wide enough to take in part of the neighbours' states, so its weight at the Fermi level can be too high.", "These states are calculated without spin–orbit coupling, which would split Ba 5p and In 5p.", "The remaining notes are on the crystal's structure and ground state.", "r²SCAN+U can choose the wrong magnetic order, or give one to a crystal that really has none."], "caution": "The crystal's structure or ground state is in some doubt; see the notes after the results.", "values": {"filled_shells": {"Ba 5p": {"electrons_per_atom": 5.9, "centre_eV": -10.07, "lower_mark_eV": -10.4, "upper_mark_eV": -8.7}, "Fe 3d": {"electrons_per_atom": 5.6, "centre_eV": -5.43, "lower_mark_eV": -6.5, "upper_mark_eV": -2.1}, "In 5s": {"electrons_per_atom": 0.5, "centre_eV": -5.63, "lower_mark_eV": -6.6, "upper_mark_eV": -2.5}, "In 5p": {"electrons_per_atom": 0.7, "centre_eV": -3.69, "lower_mark_eV": -8.3, "upper_mark_eV": -0.8}, "O 2p": {"electrons_per_atom": 5.1, "centre_eV": -1.8, "lower_mark_eV": -4.8, "upper_mark_eV": -0.4}}, "states_at_the_fermi_level_per_eV_per_atom": 0.23, "mean_states_per_eV_per_atom_in_ranges_from_the_fermi_level": {"−1.5 to 0 eV": 1.18, "−0.3 to 0 eV": 0.67, "0 to 0.3 eV": 0.089, "0 to 1.5 eV": 0.11}, "shares_at_the_fermi_level_percent": {"O 2p": 93, "Fe 3d": 3, "Ba 5d": 1, "In 5s": 1, "the rest": 2}, "states_at_the_fermi_level_per_eV_per_atom_of_its_element": {"Ba 5d": 0.017, "Fe 3d": 0.069, "In 5s": 0.016, "In 5p": 0.008, "O 2p": 0.36}}, "structure": {"cell": {"a": 8.113}, "sites": [["Ba", "8c", 0.25, 0.25, 0.25], ["Fe", "4a", 0, 0, 0], ["In", "4b", 0.5, 0.5, 0.5], ["O", "24e", 0.235, 0, 0]], "relaxed_in": "r²SCAN+U (U = 2.5 eV on Fe)", "starting_structure": "a calculated one from the Alexandria database"}, "ground_state": {"method": "r²SCAN+U", "program": "our DFT code", "energy_above_hull_meV_per_atom": 45, "magnetic_order": "ferromagnetic"}, "notes_on_the_results": {"notes": ["Within 1.5 eV of the Fermi level the density of states, per eV and atom and averaged over about 0.1 eV, is highest (1.72) at −1.30 eV. It stays above half of that from −1.58 to −0.23 eV, which reaches beyond those 1.5 eV. Within 1.5 eV of the Fermi level it is lowest (0.057) at +0.20 eV.", "The remaining notes are on the crystal's structure and ground state.", "The electrons with a U may settle in several states, and this is the lowest that a search found in this cell.", "The crystal comes out as a metal with its U, which suits insulators: a U favours moments, and an order of charges or orbitals that would open a gap can be missed."]}, "run_times": {"this_property": ["Our DFT code, r²SCAN+U single point with density of states, 4 runs (10 atoms, 14×14×14 k-mesh for the density of states, spin-polarised): from 19 s (8×8×8 k-mesh) to 32 s (12×12×12 k-mesh) on 16 vCPUs (AMD EPYC), summing to 1.7 min.", "Of these, the runs added for the analysis of the shells (methods run: r²SCAN+U) used 14 vCPU-minutes.", "Of these, the runs added for the analysis of the Fermi level (methods run: r²SCAN+U) used 14 vCPU-minutes.", "A calculation may also rest on runs that weren't added for it."]}}